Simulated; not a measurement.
{"formula": "Cu2MgV2O8", "space_group": "C2/m", "property": "altermagnetism and spin splitting", "method": {"name": "r²SCAN+U (U = 3 eV on Cu and 1 eV on V)", "program": "dft", "known_error": "Its classing of a given order agreed with a second analysis for all 137 antiferromagnets in our tests, so it is as sure as the calculated order and structure."}, "notes": ["These values belong to the calculated collinear order, which may well not be the real one, and another order would have others.", "In the calculated order, spins are opposed in half of the Cu–Cu pairs at 2.91 Å. The real crystal's pattern can be another.", "The remaining notes are on the crystal's structure and ground state.", "In our tests on ten oxides and oxychlorides of divalent Cu, the gap in r²SCAN with a U missed measured ones by 0.4 eV on average, and was from 1.0 too narrow to 0.4 too wide.", "r²SCAN+U can choose the wrong magnetic order, or give one to a crystal that really has none."], "caution": "The crystal's structure or ground state is in some doubt; see the notes after the results.", "values": {"is_altermagnet": false, "largest_spin_moment_within_a_sphere_μB": 0.72, "best_other_order_less_best_altermagnet_meV_per_magnetic_atom": -7.2}, "structure": {"cell": {"a": 10.237, "b": 5.817, "c": 5.589, "beta": 119.05}, "sites": [["Cu", "4e", 0.25, 0.25, 0], ["Mg", "2c", 0, 0, 0.5], ["V", "4i", 0.3654, 0, 0.6122], ["O", "4i", 0.2352, 0, 0.7535], ["O", "4i", 0.2675, 0, 0.2544], ["O", "8j", 0.0274, 0.2672, 0.2822]], "relaxed_in": "r²SCAN+U (U = 3 eV on Cu and 1 eV on V)", "starting_structure": "a calculated one from the Materials Project"}, "ground_state": {"method": "r²SCAN+U", "program": "dft", "energy_above_hull_meV_per_atom": 21, "magnetic_order": "antiferromagnetic"}, "notes_on_the_results": {"notes": ["It isn't an altermagnet, since a translation takes one spin's atoms to the other's, which makes the two spins' bands the same at every k-point. Of the orders that were searched, the best altermagnet lies 7.2 meV per Cu higher. That compares the best order of each sort on the structure and k-points of the search's rougher runs, and so leaves out what each gains by relaxing.", "The remaining notes are on the crystal's structure and ground state.", "The crystal's relaxation moved far from the starting structure.", "The crystal lies 21 meV per atom above another structure of this formula, a measured one (COD 2002785) in space group P2_1/c."]}}